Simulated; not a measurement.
{"formula": "TaVO4", "space_group": "C2/m", "property": "magnetic ground state among collinear orders", "method": {"name": "r²SCAN+U (U = 1 eV on V)", "program": "dft", "known_error": "On oxides and halides with a U in our tests, it told rightly whether a magnet has a net moment or is an antiferromagnet in 158 of 184, missed measured ordered moments by 0.3 μB on average, and gave an order to 10 of 11 that really have none. Its competing phases and elements may have used one too. Put on one zero, their energies agreed within 0.13 meV per atom in nine of ten, but about one magnetic run in fifty ended in another state."}, "notes": ["The moments are spins alone, and a site's is that within a sphere whose radius is about 0.4 of its atom's shortest bond.", "The values with spin–orbit coupling rest on a further run, with no atom moved and the spins started along c. All the others leave it out.", "In our tests on oxides, the gap in r²SCAN with a U missed measured ones by 0.5 eV on average, and was about as often too wide as too narrow."], "caution": "Some of these results are doubtful; see the notes after them.", "structure": {"cell": {"a": 12.602, "b": 3.835, "c": 6.67, "beta": 107.69}, "sites": [["Ta", "4i", 0.1034, 0, 0.224], ["V", "4i", 0.1994, 0, 0.8089], ["O", "4i", 0.0541, 0, 0.8663], ["O", "4i", 0.1397, 0, 0.5094], ["O", "4i", 0.255, 0, 0.1427], ["O", "4i", 0.3657, 0, 0.7973]], "relaxed_in": "r²SCAN+U (U = 1 eV on V)", "starting_structure": "a calculated one from the Alexandria database"}, "values": {"magnetic_order": "antiferromagnetic", "kind_of_order_is_decided_in_this_method": false, "net_moment_μB_per_formula_unit": 0.0, "site_moments_μB": {"V": [1.47, -1.47]}, "with_spin_orbit": {"sizes_of_spin_moments_μB": {"V": 1.47}}, "without_it_on_the_same_k_points": {"sizes_of_spin_moments_μB": {"V": 1.47}}, "list_of_orders": [{"order": "spins opposed in all of the V–V pairs at 3.13 Å, none at 3.83 Å, none at 5.44 Å, all at 6.26 Å and all at 6.31 Å", "energy_meV_per_magnetic_atom": -0.2}, {"order": "parallel spins", "energy_meV_per_magnetic_atom": 0}, {"order": "spins opposed in all of the V–V pairs at 3.13 Å, none at 3.83 Å, all at 5.44 Å, all at 6.26 Å and none at 6.31 Å", "energy_meV_per_magnetic_atom": 0.2}, {"order": "the ground state's order (spins opposed in half of the V–V pairs at 3.13 Å, all at 3.83 Å, none at 5.44 Å, half at 6.26 Å and none at 6.31 Å)", "energy_meV_per_magnetic_atom": 0.4}]}, "ground_state": {"method": "r²SCAN+U", "program": "dft", "energy_above_hull_meV_per_atom": 19}, "notes_on_the_results": {"notes": ["The lowest orders lie so close that the rougher and the final runs rank them differently, so the kind of order isn't decided.", "By their coarse meshes of k-points, the list's energies can be several meV off.", "The crystal lies 19 meV per atom above another structure of this formula, one from the Materials Project in space group I4_1md.", "Spins are opposed in half of the V–V pairs at 3.13 Å and in all at 3.84 Å. The spins form (110) layers 1.5 to 2.2 Å apart, two up and two down. The pairs that O bridges at over 140° are V–O–V at 3.84 Å (147°), all opposed.", "This is the lowest state found from 14 collinear starts. The list's distances and energies, per V, are from rougher runs with fewer k-points, on the structure relaxed from parallel spins. With the two compared states relaxed and with the full k-points, this state lies 0.9 meV per V below parallel spins. The order that is lowest in the list has no final run to set against this one, so the pattern of the opposed spins is in doubt. The list leaves out further states, from +0.9 up.", "The electrons with a U may settle in several states, and this is the lowest that a search found in this cell."]}}